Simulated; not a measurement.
{"formula": "Mg6CdZnO8", "space_group": "P4/mmm", "property": "point defect", "of": {"defect": "Al on Zn's site"}, "method": {"name": "HSE06 supercell at one k-point, with the atoms held where r²SCAN left them after a search in PBEsol, and corrected for its size", "program": "VASP 6.6.1, with our DFT code for the band gap and the permittivities, and pydefect 0.10.1 for the correction"}, "notes": ["Charges from +1 to −1 were calculated, in a supercell of 80 atoms whose images lie 9.6 Å apart. There, at one mean-value k-point, away from Γ, VASP relaxed eight defect structures with PBEsol, and then, with r²SCAN, the best at each charge that the defect held. A relaxation stops, often at its first step in the second functional, once it is predicted to gain under 4 meV more in the first or 8 meV in the second, and that gain is counted. One that runs out of steps may have up to 50 meV left. The size correction (after Kumagai and Oba) uses a static permittivity of 12.9 to 15.3 by axis.", "Only the nearest neighbours are listed, so longer bonds may be left out.", "The remaining notes are on the crystal's structure and ground state.", "The gap of an oxide of Zn, Cd, In or tetravalent Sn in r²SCAN is often half the real one."], "caution": "Some of these results are doubtful; see the notes after them.", "values": {"host_band_gap_eV": 2.96, "stable_charges": [1, 0], "further_charges_may_be_stable": true, "transition_levels": [{"charges": "+1/0", "above_valence_band_eV": 2.94, "below_conduction_band_eV": 0.02, "kind": "shallow donor"}]}, "structure": {"cell": {"a": 4.32, "c": 8.57}, "sites": [["Mg", "1a", 0, 0, 0], ["Mg", "1b", 0, 0, 0.5], ["Mg", "4i", 0, 0.5, 0.2565], ["Cd", "1c", 0.5, 0.5, 0], ["Zn", "1d", 0.5, 0.5, 0.5], ["O", "2e", 0, 0.5, 0.5], ["O", "2f", 0, 0.5, 0], ["O", "2g", 0, 0, 0.25], ["O", "2h", 0.5, 0.5, 0.2651]], "relaxed_in": "r²SCAN", "starting_structure": "a calculated one from the Materials Project"}, "ground_state": {"method": "r²SCAN", "program": "our DFT code", "energy_above_hull_meV_per_atom": 79, "magnetic_order": "none"}, "notes_on_the_results": {"notes": ["VASP then ran HSE06 on two of the defect's structures and on the perfect cell, with the atoms held. Those are the states that were stable in r²SCAN or might become so, and the hybrid hasn't tested any other charge. The valence-band top is the perfect cell's highest level, moved by r²SCAN's step from its k-point to the true top, and the gap of 3.0 eV is HSE06's by our DFT code.", "As the Fermi level rises through the gap, the defect's charge goes from +1 to 0. (+1/0) is shallow: no deeper state of its electron was found, and a hydrogen-like model with a calculated band mass of 0.3 free-electron masses binds it by roughly 0.019 eV. No negative state was found to be stable in the gap.", "Counting from the valence-band top, the study from r²SCAN's energies, in the same gap, has (+1/0) shallow, about 0.019 eV from the conduction-band bottom by a hydrogen-like model.", "At a charge of +1, it has 6 O at 1.91 to 1.98 Å, where Zn had 6 O at 2.01 to 2.16 Å.", "In HSE06 some of the charge is in a band at a charge of 0, so that state is left out.", "At a charge of −1 the extra electrons spread widely from each of the search's usual starting structures that settled in PBEsol, whose conduction band lies too low. So three distorted starting structures were relaxed again at a k-point where that band lies 1.18 eV higher. None gave a settled structure with those electrons localised in the gap. A DX centre isn't ruled out.", "These further numbers aren't settled. A state at a charge of 0 isn't counted, since some of the charge is in a band. If it is counted, then by HSE06's own states, at +1 and 0, (+1/0) lies 0.57 eV inside the conduction band. The energy of so spread an electron depends on the cell. At its one k-point, the perfect crystal's lowest empty level lies 0.94 eV above the conduction-band bottom, and the electron gains up to 0.16 eV by exchange with itself.", "A shallow level's depth isn't the hybrid's own, since the model takes its mass and permittivity from the study in r²SCAN. HSE06 often makes so wide a gap too narrow, by a few tenths of an eV or, in the widest, by over 2 eV, so levels may lie further from one edge or both than is given, and one just inside the true gap may be missed.", "Another form of this crystal is 1 meV per atom lower, so this one may be unstable to a distortion that this supercell can't hold."], "on_the_method": {"known_error": "Twenty donors' levels were 0.13 eV from measured ones on average, but the eight deeper than 0.1 eV were 0.3 off and the worst 1.2."}}, "run_times": {"this_property": ["Our DFT code, r²SCAN single point (16 atoms, 64 k-points): 8 s on 4 vCPUs (Intel Xeon).", "Our DFT code, HSE06 single point (16 atoms, 64 k-points): 21 s on 16 vCPUs (Intel Xeon).", "Our DFT code, r²SCAN single point with band energies (16 atoms, 128 k-points, bands at 4 k-points): 10 s on 4 vCPUs (Intel Xeon).", "Our DFT code, r²SCAN DFPT Γ-point phonons, permittivity and Born charges with their ground state (16 atoms, 64 k-points, further k-points of its own for the field's response): 37 s on 16 vCPUs (AMD EPYC).", "pydefect, finite-size charge corrections, 8 runs: 2 to 3 s each on 4 vCPUs, summing to 19 s.", "Its runs, timed or not, include those on the perfect crystal, and the semilocal search for the defect's structures."]}}